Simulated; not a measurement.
{"material": "Mo(110) on Ga₂O₃(01−12) (corundum structure)", "family": "metal films on oxides and halides", "design": {"metal": "Mo(110)", "substrate": "alpha-Ga2O3(01-12)"}, "interface": "Mo(110) on Ga₂O₃(01−12) (corundum structure)", "metal_structure": "bcc", "model": "A clean film on a clean face, at 0 K. It is strained to a common cell with at least six of its atoms to a layer, and never to a smaller one or a multiple of that, even where the two lattices match, so it usually meets the face at many different sites. The work of adhesion is the work to part them, or twice the metal's surface energy if that is less. The contact angle follows from it by the Young–Dupré equation.", "method": "r²SCAN+rVV10 with PAW at 450 eV, in the DFT code. The learned potential PET-MAD searched for the face's reconstruction and the film's placing, and DFT relaxed the lowest that it found, with the ceramic's lower half held and the film's outer layers rigid. There is no dipole correction. Each material's crystal and surface energy, and an insulator's band edges, were calculated once beforehand, and aren't among this design's timed runs.", "check_against_measurements": {"summary": "The work of adhesion was compared with published wetting, mostly read at second hand (Harding 1970, Ogino 1973, Li 1992, Gladkikh 2015, and others). Nearly all is of liquid drops, whose works were divided by 0.78, the median ratio of the liquids' measured tensions to the calculated surface energies. On 46 pairs, changes were 0.73 J/m² off, against 0.84 for predicting none, but changes of substrate alone were no better than predicting none, and Fe, Co and Ni on silica came out about 1 J/m² too low. So the least change is supported only for a change of metal. A single contact angle, fitted to all pairs, does better, at 0.60. Pairs that reacted in the laboratory were left out, though some are allowed here, such as Ti on MgO. The angle was not scored, and the height and the barrier are unchecked. Three pairs that were found later, on Y₂O₃ and BaTiO₃, were missed by 0.4 to 0.6 J/m², and leave those figures nearly as they are. Only 16 of the listed crystals were compared, so the rest are unchecked, as are films of Sb, Bi and compounds.", "properties": {"work of adhesion": {"bar": "missed, with an error in a change of 0.73 J/m² where at most 0.45 was allowed, and 73% of signs right where 80% were needed", "least_change_taken_as_resolved": "0.8 J/m²"}}, "failed": {"a work of adhesion's change between two substrates": "an error in a change of 0.68 J/m², against a bar of 0.45 and 0.60 for predicting no change"}}, "warnings": ["A barrier below about 1 eV may be no barrier at all, since r²SCAN's Fermi level stops near its own conduction edge, which lies up to 0.8 eV below HSE06's."], "caution": "Some of these results are doubtful; see the notes after them.", "work_of_adhesion_J_per_m2": 2.63, "work_to_part_J_per_m2": 2.63, "work_to_part_before_sides_relax_J_per_m2": 5.23, "work_to_part_by_PET_MAD_J_per_m2": 2.05, "given_back_as_sides_relax_J_per_m2": {"film": 0.17, "ceramic": 2.43}, "contact_angle_degrees": 103, "metal_surface_energy_J_per_m2": 3.37, "ceramic_surface_energy_mean_of_both_faces_J_per_m2": 1.77, "first_layer_above_highest_ceramic_atom_angstrom": 1.34, "first_layer_to_nearest_ceramic_atom": {"Mo–O": {"least_angstrom": 2.04, "mean_angstrom": 2.27, "film_atoms": 11, "film_atoms_near_the_least": 9, "near_means_within_angstrom": 0.35}, "Mo–Ga": {"least_angstrom": 2.45, "mean_angstrom": 2.68, "film_atoms": 11, "film_atoms_near_the_least": 9, "near_means_within_angstrom": 0.35}}, "in_the_top_angstrom_of_a_cell_of_the_bare_face": "4 O and 2 Ga", "area_angstrom2": 79.3, "film_principal_strains": [0.0188, 0.0121], "angle_as_laid_between_film_shortest_in_plane_bond_and_face_shortest_repeat_degrees": 10.1, "k_mesh": [5, 2, 1], "electron_barrier_with_HSE06_edges_eV": 0.69, "ceramic_HSE06_gap_on_its_mesh_eV": 4.76, "barrier_range_over_the_middle_atoms_eV": 0.67, "barrier_definition": "The bulk's HSE06 conduction edge, lined up on the electrostatic potential at the slab's middle atoms, less the slab's r²SCAN+rVV10 Fermi level. The range is the span of those atoms' line-ups. That span is between single sites of a thin, relaxed slab, and isn't the mean's error. In 173 test designs the innermost atoms alone moved the mean by at most about 0.25 eV.", "bulk_HSE06_and_r2SCAN_edges_seconds_on_16_CPUs": 32, "structure_relaxed_by_PET_MAD": {"cell_angstrom": [[0.0, 5.311, 0.0], [-14.923, 0.0, 0.0], [0.0, 0.0, 29.065]], "elements": ["O", "O", "O", "O", "O", "O", "Ga", "Ga", "Ga", "Ga", "Ga", "Ga", "O", "O", "O", "O", "O", "O", "Ga", "Ga", "Ga", "Ga", "Ga", "Ga", "O", "O", "O", "O", "O", "O", "O", "O", "O", "O", "O", "O", "Ga", "Ga", "Ga", "Ga", "Ga", "Ga", "O", "O", "O", "O", "O", "O", "Ga", "Ga", "Ga", "Ga", "Ga", "Ga", "O", "O", "O", "O", "O", "O", "O", "O", "O", "O", "O", "O", "Ga", "Ga", "Ga", "Ga", "Ga", "Ga", "O", "O", "O", "O", "O", "O", "Ga", "Ga", "Ga", "Ga", "Ga", "Ga", "O", "O", "O", "O", "O", "O", "Mo", "Mo", "Mo", "Mo", "Mo", "Mo", "Mo", "Mo", "Mo", "Mo", "Mo", "Mo", "Mo", "Mo", "Mo", "Mo", "Mo", "Mo", "Mo", "Mo", "Mo", "Mo", "Mo", "Mo", "Mo", "Mo", "Mo", "Mo", "Mo", "Mo", "Mo", "Mo", "Mo", "Mo", "Mo", "Mo", "Mo", "Mo", "Mo", "Mo", "Mo", "Mo", "Mo", "Mo"], "positions_angstrom": [[-8.204, 4.218, 5.5], [-3.229, 4.218, 5.5], [-13.178, 4.218, 5.5], [-9.21, 1.563, 5.5], [-4.236, 1.563, 5.5], [-14.185, 1.563, 5.5], [-7.628, 0.678, 5.912], [-2.653, 0.678, 5.912], [-12.602, 0.678, 5.912], [-9.786, 3.334, 5.912], [-4.812, 3.334, 5.912], [-14.761, 3.334, 5.912], [-5.939, 4.802, 6.48], [-0.965, 4.802, 6.48], [-10.914, 4.802, 6.48], [-6.5, 2.147, 6.481], [-1.526, 2.147, 6.481], [-11.475, 2.147, 6.481], [-7.426, 3.638, 7.292], [-2.451, 3.638, 7.292], [-12.4, 3.638, 7.292], [-9.988, 0.983, 7.292], [-5.014, 0.983, 7.292], [-0.039, 0.983, 7.292], [-8.238, 0.244, 7.727], [-3.264, 0.244, 7.727], [-13.213, 0.244, 7.727], [-9.175, 2.899, 7.727], [-4.201, 2.899, 7.727], [-14.15, 2.899, 7.727], [-5.742, 1.14, 9.079], [-0.768, 1.14, 9.079], [-10.716, 1.14, 9.079], [-6.696, 3.795, 9.079], [-1.721, 3.795, 9.079], [-11.67, 3.795, 9.079], [-9.947, 3.031, 9.455], [-4.972, 3.031, 9.455], [-14.921, 3.031, 9.455], [-7.466, 0.375, 9.455], [-2.491, 0.375, 9.455], [-12.44, 0.375, 9.455], [-8.438, 1.841, 10.206], [-3.464, 1.841, 10.206], [-13.413, 1.841, 10.206], [-8.972, 4.496, 10.206], [-3.998, 4.496, 10.206], [-13.947, 4.496, 10.206], [-9.969, 0.668, 10.931], [-4.99, 0.654, 10.925], [-14.915, 0.649, 10.939], [-7.478, 3.311, 10.932], [-2.462, 3.299, 10.93], [-12.422, 3.323, 10.936], [-5.733, 2.515, 11.295], [-0.761, 2.511, 11.319], [-10.702, 2.562, 11.292], [-6.691, 5.187, 11.305], [-1.747, 5.164, 11.289], [-11.68, 5.213, 11.302], [-8.225, 3.508, 12.754], [-3.255, 3.437, 12.898], [-13.136, 3.494, 12.765], [-9.228, 0.859, 12.741], [-4.244, 0.799, 12.918], [-14.153, 0.804, 12.762], [-7.566, 0.063, 12.982], [-2.524, -0.015, 13.002], [-12.423, 0.062, 13.062], [-9.946, 2.763, 13.034], [-4.995, 2.675, 13.015], [0.141, 2.644, 13.013], [-5.998, 4.091, 13.759], [-0.968, 4.094, 13.683], [-10.919, 4.225, 13.796], [-6.54, 1.513, 13.776], [-1.466, 1.342, 13.756], [-11.433, 1.568, 13.769], [-7.424, 3.059, 14.717], [-2.12, 2.831, 14.609], [-12.31, 2.982, 14.707], [-10.041, 0.438, 14.66], [-5.331, 0.288, 14.654], [-15.012, 0.154, 14.679], [-8.263, 4.917, 15.115], [-2.924, 5.108, 15.647], [-13.118, 5.188, 15.048], [-9.236, 2.257, 15.054], [-4.377, 2.296, 15.634], [-14.23, 2.545, 15.047], [-2.89, 3.302, 16.897], [-1.548, 0.697, 16.938], [-0.204, 3.606, 16.898], [-5.727, 2.858, 17.05], [-4.322, 0.522, 16.953], [-8.36, 2.288, 17.063], [-7.026, -0.123, 16.922], [-10.987, 1.967, 16.972], [-9.687, 4.785, 17.068], [-13.726, 1.347, 16.782], [-12.284, 4.408, 16.935], [-2.225, 4.802, 19.114], [-0.866, 2.353, 19.071], [0.49, -0.088, 19.056], [-4.964, 4.295, 19.14], [-3.587, 1.9, 19.17], [-7.678, 3.812, 19.16], [-6.31, 1.397, 19.143], [-10.392, 3.306, 19.147], [-9.025, 0.885, 19.153], [-13.087, 2.837, 19.063], [-11.752, 0.445, 19.116], [-2.922, 3.32, 21.342], [-1.565, 0.906, 21.342], [-0.208, 3.803, 21.342], [-5.635, 2.838, 21.342], [-4.278, 0.424, 21.342], [-8.348, 2.355, 21.342], [-6.992, -0.059, 21.342], [-11.062, 1.872, 21.342], [-9.705, 4.769, 21.342], [-13.775, 1.389, 21.342], [-12.418, 4.286, 21.342], [-2.243, 4.769, 23.565], [-0.887, 2.355, 23.565], [0.47, -0.059, 23.565], [-4.957, 4.286, 23.565], [-3.6, 1.872, 23.565], [-7.67, 3.803, 23.565], [-6.313, 1.389, 23.565], [-10.383, 3.32, 23.565], [-9.027, 0.906, 23.565], [-13.097, 2.838, 23.565], [-11.74, 0.424, 23.565]]}, "structure_relaxed_by_DFT": {"cell_angstrom": [[0.0, 5.311, 0.0], [-14.923, 0.0, 0.0], [0.0, 0.0, 29.065]], "elements": ["O", "O", "O", "O", "O", "O", "Ga", "Ga", "Ga", "Ga", "Ga", "Ga", "O", "O", "O", "O", "O", "O", "Ga", "Ga", "Ga", "Ga", "Ga", "Ga", "O", "O", "O", "O", "O", "O", "O", "O", "O", "O", "O", "O", "Ga", "Ga", "Ga", "Ga", "Ga", "Ga", "O", "O", "O", "O", "O", "O", "Ga", "Ga", "Ga", "Ga", "Ga", "Ga", "O", "O", "O", "O", "O", "O", "O", "O", "O", "O", "O", "O", "Ga", "Ga", "Ga", "Ga", "Ga", "Ga", "O", "O", "O", "O", "O", "O", "Ga", "Ga", "Ga", "Ga", "Ga", "Ga", "O", "O", "O", "O", "O", "O", "Mo", "Mo", "Mo", "Mo", "Mo", "Mo", "Mo", "Mo", "Mo", "Mo", "Mo", "Mo", "Mo", "Mo", "Mo", "Mo", "Mo", "Mo", "Mo", "Mo", "Mo", "Mo", "Mo", "Mo", "Mo", "Mo", "Mo", "Mo", "Mo", "Mo", "Mo", "Mo", "Mo", "Mo", "Mo", "Mo", "Mo", "Mo", "Mo", "Mo", "Mo", "Mo", "Mo", "Mo"], "positions_angstrom": [[-8.204, 4.218, 5.5], [-3.229, 4.218, 5.5], [-13.178, 4.218, 5.5], [-9.21, 1.563, 5.5], [-4.236, 1.563, 5.5], [-14.185, 1.563, 5.5], [-7.628, 0.678, 5.912], [-2.653, 0.678, 5.912], [-12.602, 0.678, 5.912], [-9.786, 3.334, 5.912], [-4.812, 3.334, 5.912], [-14.761, 3.334, 5.912], [-5.939, 4.802, 6.48], [-0.965, 4.802, 6.48], [-10.914, 4.802, 6.48], [-6.5, 2.147, 6.481], [-1.526, 2.147, 6.481], [-11.475, 2.147, 6.481], [-7.426, 3.638, 7.292], [-2.451, 3.638, 7.292], [-12.4, 3.638, 7.292], [-9.988, 0.983, 7.292], [-5.014, 0.983, 7.292], [-0.039, 0.983, 7.292], [-8.238, 0.244, 7.727], [-3.264, 0.244, 7.727], [-13.213, 0.244, 7.727], [-9.175, 2.899, 7.727], [-4.201, 2.899, 7.727], [-14.15, 2.899, 7.727], [-5.742, 1.14, 9.079], [-0.768, 1.14, 9.079], [-10.716, 1.14, 9.079], [-6.696, 3.795, 9.079], [-1.721, 3.795, 9.079], [-11.67, 3.795, 9.079], [-9.947, 3.031, 9.455], [-4.972, 3.031, 9.455], [-14.921, 3.031, 9.455], [-7.466, 0.375, 9.455], [-2.491, 0.375, 9.455], [-12.44, 0.375, 9.455], [-8.438, 1.841, 10.206], [-3.464, 1.841, 10.206], [-13.413, 1.841, 10.206], [-8.972, 4.496, 10.206], [-3.998, 4.496, 10.206], [-13.947, 4.496, 10.206], [-9.968, 0.661, 10.959], [-4.981, 0.645, 10.96], [-14.903, 0.645, 10.968], [-7.474, 3.305, 10.95], [-2.468, 3.291, 10.965], [-12.421, 3.316, 10.967], [-5.715, 2.523, 11.268], [-0.749, 2.524, 11.297], [-10.695, 2.565, 11.28], [-6.697, 5.204, 11.275], [-1.744, 5.175, 11.264], [-11.691, 5.214, 11.282], [-8.214, 3.519, 12.696], [-3.25, 3.442, 12.846], [-13.149, 3.496, 12.746], [-9.222, 0.862, 12.709], [-4.212, 0.795, 12.853], [-14.138, 0.811, 12.741], [-7.57, 0.061, 12.988], [-2.494, -0.008, 12.999], [-12.422, 0.043, 13.084], [-9.916, 2.765, 13.053], [-4.981, 2.66, 13.01], [0.136, 2.64, 13.035], [-5.971, 4.098, 13.679], [-0.978, 4.123, 13.652], [-10.919, 4.229, 13.769], [-6.492, 1.511, 13.719], [-1.459, 1.386, 13.705], [-11.438, 1.561, 13.737], [-7.362, 3.052, 14.698], [-2.126, 2.857, 14.607], [-12.299, 2.96, 14.705], [-10.038, 0.456, 14.672], [-5.317, 0.258, 14.623], [-15.046, 0.17, 14.704], [-8.186, 4.958, 15.022], [-2.962, 5.146, 15.582], [-13.15, 5.158, 15.051], [-9.153, 2.306, 14.918], [-4.403, 2.363, 15.535], [-14.258, 2.542, 15.011], [-2.967, 3.337, 16.853], [-1.577, 0.724, 16.919], [-0.237, 3.581, 16.872], [-5.773, 2.891, 16.98], [-4.329, 0.607, 16.892], [-8.433, 2.31, 17.003], [-7.037, -0.086, 16.881], [-11.085, 1.954, 17.002], [-9.726, 4.797, 17.037], [-13.772, 1.337, 16.801], [-12.34, 4.347, 16.927], [-2.268, 4.81, 19.076], [-0.9, 2.366, 19.032], [0.458, -0.077, 19.036], [-4.972, 4.3, 19.074], [-3.618, 1.91, 19.117], [-7.701, 3.826, 19.126], [-6.347, 1.408, 19.091], [-10.415, 3.315, 19.122], [-9.048, 0.902, 19.113], [-13.137, 2.852, 19.059], [-11.788, 0.446, 19.087], [-2.952, 3.336, 21.283], [-1.595, 0.921, 21.283], [-0.238, 3.818, 21.283], [-5.665, 2.853, 21.283], [-4.308, 0.439, 21.283], [-8.378, 2.37, 21.283], [-7.022, -0.044, 21.283], [-11.092, 1.887, 21.283], [-9.735, 4.784, 21.283], [-13.805, 1.404, 21.283], [-12.448, 4.301, 21.283], [-2.273, 4.784, 23.505], [-0.917, 2.37, 23.505], [0.44, -0.044, 23.505], [-4.987, 4.301, 23.505], [-3.63, 1.887, 23.505], [-7.7, 3.818, 23.505], [-6.343, 1.404, 23.505], [-10.413, 3.336, 23.505], [-9.057, 0.921, 23.505], [-13.127, 2.853, 23.505], [-11.77, 0.439, 23.505]]}, "notes_on_the_results": {"warnings": ["This interface has reacted: the film has pulled 2 O out of place, breaking each one's shortest bond to the ceramic. So these works are not those of an intact interface.", "The ceramic's top, from which the height is taken, is at its highest O, and 0.68 Å above the bare face's. Of the atoms in its outer 1 Å, 5 of 12 O have risen by 0.11 to 0.68 Å, 6 of 6 Ga have risen by 0.11 to 0.21 Å and 6 of 12 O have sunk by 0.16 to 0.27 Å. The rest have kept their heights within 0.1 Å."]}, "run_times": ["search of a film's placings with PET-MAD (134 atoms): 108 s on 16 vCPUs (AMD EPYC).", "r²SCAN+rVV10 relaxation of a slab, 5 runs (44 to 134 atoms): 72 to 1,187 s each on 16 vCPUs (AMD EPYC, Intel Xeon).", "r²SCAN+rVV10 levels of a slab (134 atoms): 92 s on 16 vCPUs (AMD EPYC)."]}